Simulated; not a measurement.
{"material": "amorphous SiO₂/largely crystalline HfO₂ with an oxide layer of 75% Sc and 25% Bi", "family": "dipole layers between amorphous silica and largely crystalline hafnia", "design": {"dopant": "Bi", "codopant": "Sc", "share": 75}, "added_cations_1e14_per_cm2": {"Bi": 1.81, "Sc": 5.44}, "method": "Learned potentials made this structure. NEP89 quenched the two films, and PET-MAD relaxed them, and then, with every mass set to 25 u, melted the middle of the stack at 5000 K, held it at 3200 K for 4.5 ps, cooled it to 1400 K in 9 ps and then to 100 K, and relaxed it. r²SCAN at 500 eV (PAW, Γ point, dipole correction) then relaxed it for up to 12 steps, towards 0.12 eV/Å. Atoms tagged 0 stayed where the potentials put them, and those tagged 2 moved as one body. The undoped stacks' and crystalline oxides' values were calculated beforehand in the DFT code, with the same PAW files. A threshold shift is the vacuum step of a blank, which is the same stack with a layer of HfO₂, less this stack's.", "check_against_measurements": "This method missed its check: for six elements, differences between mean shifts were 0.32 V off, where 0.25 was allowed and predicting no change gives 0.44. That supports a large change's direction, and not its size. The other quantities are unchecked. No measured shift was compared for Bi. Measured with Sc alone, in other stacks: −0.05 V for a whole film of its oxide, with fixed charge taken out (Adachi et al., ECS Transactions 11(4), 157, 2007).", "limits": "There is no silicon channel, gate metal or fixed charge, and the layer was put at the interface by hand. The potentials have no explicit long-range electrostatics. PET-MAD's energies favour large dipoles more than r²SCAN's do, so it probably exaggerates differences between layers. The slab's free faces can set its gap. The melt's height is fixed by an assumed volume for each oxide, which the added thickness mostly repeats.", "note": "This is one small glass. Its step scatters from glass to glass by 0.6 to 1.2 V, depending on the layer, so only the mean of many is a prediction. A state's shares are as the DFT code divides it among the atoms, and another division would give other shares.", "zero_of_the_shifts": "The blank only adds HfO₂ to HfO₂, which should shift nothing, yet its vacuum step lies 0.26 ± 0.05 V from that of the stack with no layer, for an unknown cause. So the zero of these shifts is unsure by about that much, and those from the blank were mostly more negative than the measured ones.", "threshold_shift_of_all_cells_V": {"mean": -0.292, "standard_error": 0.066, "cells": 126, "mean_from_the_stack_with_no_layer": -0.022}, "r2SCAN": {"vacuum_step_hafnia_less_silica_eV": -0.044, "slab_gap_eV": 3.34, "highest_filled_state_shares": {"O": 0.9, "Si": 0.0, "Hf": 0.04, "Sc": 0.01, "Bi": 0.05}, "lowest_empty_state_shares": {"O": 0.29, "Si": 0.03, "Hf": 0.01, "Sc": 0.47, "Bi": 0.2}, "threshold_shift_V": -1.541, "largest_force_left_eV_per_angstrom": 0.099, "dopants": {"Bi": {"effective_coordination_number": 2.83, "oxygen_bond_angstrom": 2.103, "share_of_its_oxygens_on_Si": 0.33, "share_of_its_oxygens_on_Hf": 0.5}, "Sc": {"effective_coordination_number": 4.61, "oxygen_bond_angstrom": 2.073, "share_of_its_oxygens_on_Si": 0.46, "share_of_its_oxygens_on_Hf": 0.5}}, "Si_O_Si_bridges": 43, "oxygens_on_one_Si": 10, "O_O_bonds": 0}, "structure_from_the_learned_potentials": {"cell_angstrom": [10.5, 10.5, 29.0], "elements": "O O Si O O O O Si O O O Si O O O Si O Si Si O O O O O O O Si O Si Si O O O Si O O Si O Si O Si O O O O Si O O Si O Si O O O O Si O O Si O O Si Si O O Si Si O Si Si O O O Hf O Hf O Hf Hf Hf Hf Hf O O O O O Hf O O O O O O O Hf O Hf O Hf O Hf O O Hf O Hf O Hf O O O Hf O O O O Hf O O O O O Hf O Hf Hf O O O Hf O Hf O O O O Hf O Hf O O O O Sc O O Bi Sc O Sc O O O O O Sc O Bi O Sc O Sc O", "tags": "01110110011110011111010011011001010100000110011000001100011110110000110111122212122222121112121122212221112212111122212212121121121111112222212111111111111111111111", "positions_angstrom": [[8.967, 6.445, 8.338], [9.984, 0.362, 13.628], [2.133, 2.677, 11.914], [4.855, 6.805, 9.893], [9.405, 0.626, 8.224], [7.29, 5.285, 11.949], [9.335, 4.74, 10.462], [9.169, 3.607, 6.47], [5.308, 5.463, 5.511], [3.735, 2.251, 12.18], [8.026, 7.626, 12.983], [7.141, 6.974, 11.827], [9.942, 7.721, 14.702], [7.286, 8.563, 8.102], [1.901, 3.538, 7.751], [4.408, 0.755, 12.738], [7.251, 0.418, 9.669], [2.068, 4.33, 9.141], [8.838, 0.049, 9.614], [2.778, 9.646, 9.93], [4.008, 9.13, 7.591], [3.665, 4.667, 9.258], [6.119, 5.39, 7.943], [0.86, 5.498, 9.012], [3.007, 7.697, 11.643], [0.916, 9.338, 11.854], [3.455, 10.267, 8.587], [8.979, 3.242, 12.768], [2.488, 9.25, 11.463], [6.698, 5.622, 6.392], [3.082, 10.198, 5.429], [9.506, 0.549, 10.986], [2.336, 0.606, 7.763], [0.104, 0.253, 12.144], [7.866, 4.524, 6.044], [2.068, 1.039, 15.036], [9.377, 0.523, 6.598], [7.292, 7.122, 6.036], [1.704, 3.716, 6.149], [3.676, 7.601, 5.296], [1.979, 0.696, 6.168], [3.282, 10.098, 12.588], [5.633, 7.416, 12.181], [3.804, 6.419, 7.475], [4.608, 0.813, 9.109], [8.991, 6.727, 13.956], [5.498, 0.38, 11.594], [8.884, 2.026, 6.145], [8.414, 7.812, 9.013], [9.402, 3.874, 8.055], [4.685, 5.792, 8.666], [0.396, 0.261, 6.02], [1.855, 3.51, 10.536], [9.804, 5.757, 12.821], [2.661, 4.949, 5.586], [9.754, 5.168, 8.96], [0.123, 4.007, 5.787], [1.258, 1.361, 11.862], [6.806, 4.682, 14.975], [4.033, 5.329, 12.05], [7.63, 7.324, 10.355], [7.172, 8.71, 6.468], [8.88, 4.617, 12.006], [6.0, 2.685, 10.539], [8.358, 9.813, 6.099], [4.127, 9.036, 5.974], [3.829, 6.07, 5.893], [2.122, 2.226, 5.592], [4.346, 6.802, 11.433], [5.857, 1.11, 10.175], [5.762, 9.239, 5.802], [9.373, 8.983, 9.514], [3.793, 4.487, 20.07], [7.273, 3.391, 18.256], [6.311, 3.534, 13.865], [3.836, 9.51, 22.17], [0.334, 5.628, 23.65], [2.083, 1.673, 23.273], [3.972, 5.581, 16.3], [7.331, 4.266, 22.18], [5.391, 5.783, 19.662], [2.084, 6.925, 23.278], [9.074, 5.676, 21.698], [7.336, 8.073, 23.704], [9.072, 0.425, 21.686], [0.334, 8.071, 23.7], [3.827, 9.812, 20.075], [0.333, 4.262, 22.175], [7.292, 9.833, 20.011], [5.451, 4.697, 17.977], [8.875, 2.098, 17.979], [5.587, 8.395, 21.889], [5.515, 9.864, 17.992], [2.083, 5.675, 21.694], [0.417, 9.771, 19.964], [0.1, 8.502, 18.467], [7.331, 2.82, 23.702], [7.333, 9.512, 22.17], [9.08, 3.149, 21.886], [9.222, 5.766, 19.593], [9.083, 8.395, 21.886], [0.332, 9.51, 22.171], [7.328, 0.378, 23.644], [2.011, 2.329, 17.787], [7.273, 8.756, 17.995], [0.303, 6.974, 19.922], [9.079, 1.675, 23.272], [5.582, 3.149, 21.888], [2.078, 5.973, 19.53], [5.585, 5.677, 21.696], [2.404, 5.421, 15.059], [4.035, 7.511, 16.672], [0.089, 3.14, 18.052], [7.189, 3.619, 16.151], [3.835, 0.376, 23.643], [2.085, 3.146, 21.883], [0.334, 2.819, 23.695], [8.949, 0.757, 19.572], [5.581, 0.426, 21.684], [3.834, 8.07, 23.7], [7.298, 4.767, 19.96], [2.084, 8.396, 21.886], [1.939, 7.667, 18.259], [5.585, 6.924, 23.282], [0.3, 1.737, 19.577], [3.946, 8.472, 18.428], [5.582, 1.671, 23.273], [5.758, 2.011, 17.747], [3.848, 1.805, 19.66], [0.326, 0.378, 23.643], [5.578, 0.696, 19.522], [8.809, 7.393, 18.486], [2.147, 0.751, 19.444], [5.955, 7.414, 18.719], [2.663, 10.12, 17.811], [0.405, 4.456, 19.83], [7.33, 5.629, 23.66], [9.082, 6.926, 23.282], [3.83, 2.818, 23.702], [3.834, 4.262, 22.177], [2.081, 0.423, 21.69], [5.597, 5.688, 15.162], [3.834, 5.628, 23.652], [3.772, 7.037, 19.891], [2.133, 2.844, 15.6], [4.024, 3.358, 16.093], [7.956, 1.062, 15.282], [2.25, 9.625, 15.735], [9.342, 2.196, 14.517], [8.156, 5.554, 14.706], [6.076, 1.898, 15.595], [0.325, 9.408, 16.536], [4.989, 0.954, 14.188], [7.235, 1.954, 19.832], [1.725, 3.573, 13.205], [9.056, 4.588, 18.002], [9.104, 9.592, 15.408], [7.57, 8.684, 16.084], [1.802, 5.695, 13.168], [2.609, 4.99, 17.826], [3.86, 3.249, 18.212], [0.094, 3.029, 15.937], [5.49, 3.773, 12.086], [8.98, 9.941, 18.076]]}, "structure_after_r2SCAN": {"cell_angstrom": [10.5, 10.5, 29.0], "elements": "O O Si O O O O Si O O O Si O O O Si O Si Si O O O O O O O Si O Si Si O O O Si O O Si O Si O Si O O O O Si O O Si O Si O O O O Si O O Si O O Si Si O O Si Si O Si Si O O O Hf O Hf O Hf Hf Hf Hf Hf O O O O O Hf O O O O O O O Hf O Hf O Hf O Hf O O Hf O Hf O Hf O O O Hf O O O O Hf O O O O O Hf O Hf Hf O O O Hf O Hf O O O O Hf O Hf O O O O Sc O O Bi Sc O Sc O O O O O Sc O Bi O Sc O Sc O", "tags": "01110110011110011111010011011001010100000110011000001100011110110000110111122212122222121112121122212221112212111122212212121121121111112222212111111111111111111111", "positions_angstrom": [[8.967, 6.445, 8.338], [9.932, 0.441, 13.58], [2.115, 2.67, 11.885], [4.836, 6.84, 9.859], [9.405, 0.626, 8.224], [7.242, 5.368, 11.912], [9.319, 4.776, 10.454], [9.169, 3.607, 6.47], [5.308, 5.463, 5.511], [3.717, 2.261, 12.119], [8.009, 7.741, 12.921], [7.102, 7.056, 11.809], [9.919, 7.818, 14.66], [7.286, 8.563, 8.102], [1.901, 3.538, 7.751], [4.39, 0.776, 12.696], [7.239, 0.411, 9.636], [2.067, 4.335, 9.135], [8.823, 0.047, 9.604], [2.744, 9.634, 9.897], [4.008, 9.13, 7.591], [3.668, 4.663, 9.246], [6.119, 5.39, 7.943], [0.86, 5.498, 9.012], [2.965, 7.709, 11.608], [0.884, 9.355, 11.854], [3.455, 10.267, 8.587], [8.932, 3.33, 12.729], [2.449, 9.263, 11.434], [6.698, 5.622, 6.392], [3.082, 10.198, 5.429], [9.477, 0.562, 10.968], [2.336, 0.606, 7.763], [0.078, 0.285, 12.122], [7.866, 4.524, 6.044], [2.025, 1.182, 14.791], [9.377, 0.523, 6.598], [7.292, 7.122, 6.036], [1.704, 3.716, 6.149], [3.676, 7.601, 5.296], [1.979, 0.696, 6.168], [3.282, 10.109, 12.519], [5.593, 7.511, 12.14], [3.804, 6.419, 7.475], [4.608, 0.813, 9.109], [8.944, 6.845, 13.927], [5.523, 0.447, 11.586], [8.884, 2.026, 6.145], [8.414, 7.812, 9.013], [9.402, 3.874, 8.055], [4.685, 5.792, 8.666], [0.396, 0.261, 6.02], [1.845, 3.507, 10.508], [9.744, 5.855, 12.78], [2.661, 4.949, 5.586], [9.754, 5.168, 8.96], [0.123, 4.007, 5.787], [1.251, 1.353, 11.785], [6.719, 4.769, 14.792], [4.029, 5.365, 11.969], [7.591, 7.36, 10.328], [7.172, 8.71, 6.468], [8.822, 4.709, 11.986], [6.003, 2.721, 10.426], [8.358, 9.813, 6.099], [4.127, 9.036, 5.974], [3.829, 6.07, 5.893], [2.122, 2.226, 5.592], [4.333, 6.849, 11.404], [5.866, 1.134, 10.148], [5.762, 9.239, 5.802], [9.372, 8.986, 9.504], [3.713, 4.691, 19.797], [7.218, 3.579, 18.062], [6.272, 3.561, 13.713], [3.75, 9.718, 21.902], [0.248, 5.837, 23.382], [1.997, 1.881, 23.006], [3.904, 5.745, 16.065], [7.245, 4.474, 21.912], [5.305, 5.987, 19.402], [1.998, 7.134, 23.01], [8.988, 5.884, 21.431], [7.25, 8.282, 23.437], [8.986, 0.633, 21.419], [0.248, 8.28, 23.433], [3.752, 10.007, 19.803], [0.248, 4.471, 21.908], [7.22, 10.024, 19.735], [5.361, 4.917, 17.7], [8.814, 2.296, 17.755], [5.501, 8.604, 21.622], [5.449, 10.084, 17.709], [1.997, 5.883, 21.427], [0.304, 9.969, 19.681], [0.014, 8.682, 18.206], [7.245, 3.029, 23.435], [7.247, 9.72, 21.902], [8.994, 3.358, 21.619], [9.139, 5.974, 19.34], [8.997, 8.604, 21.618], [0.247, 9.719, 21.904], [7.242, 0.587, 23.377], [1.948, 2.503, 17.576], [7.174, 8.936, 17.736], [0.226, 7.171, 19.652], [8.993, 1.883, 23.005], [5.496, 3.357, 21.621], [2.0, 6.18, 19.267], [5.499, 5.886, 21.429], [2.314, 5.631, 14.822], [3.989, 7.67, 16.424], [0.03, 3.34, 17.862], [7.118, 3.726, 15.971], [3.749, 0.584, 23.375], [1.999, 3.354, 21.616], [0.248, 3.027, 23.428], [8.883, 0.926, 19.301], [5.495, 0.634, 21.417], [3.748, 8.278, 23.433], [7.211, 4.976, 19.702], [1.998, 8.604, 21.618], [1.87, 7.883, 18.004], [5.499, 7.133, 23.015], [0.23, 1.926, 19.348], [3.883, 8.664, 18.169], [5.496, 1.88, 23.005], [5.658, 2.224, 17.576], [3.768, 2.0, 19.438], [0.24, 0.586, 23.375], [5.501, 0.886, 19.28], [8.711, 7.596, 18.257], [2.082, 0.941, 19.181], [5.864, 7.63, 18.49], [2.652, 10.334, 17.524], [0.332, 4.662, 19.581], [7.244, 5.837, 23.393], [8.996, 7.134, 23.014], [3.744, 3.026, 23.435], [3.748, 4.47, 21.909], [1.995, 0.631, 21.422], [5.488, 5.764, 14.85], [3.748, 5.836, 23.384], [3.69, 7.235, 19.627], [2.069, 2.966, 15.41], [3.949, 3.511, 15.868], [7.858, 1.169, 15.183], [2.198, 9.766, 15.495], [9.252, 2.316, 14.467], [8.072, 5.66, 14.609], [5.985, 1.988, 15.492], [0.299, 9.642, 16.338], [4.916, 0.951, 14.161], [7.175, 2.14, 19.604], [1.685, 3.599, 13.136], [8.982, 4.778, 17.767], [9.014, 9.762, 15.3], [7.474, 8.774, 15.834], [1.703, 5.727, 12.935], [2.509, 5.17, 17.561], [3.789, 3.437, 17.999], [0.037, 3.204, 15.758], [5.439, 3.798, 11.968], [8.882, 10.134, 17.749]]}, "run_times": ["melt and quench of 2 cells with the learned potential PET-MAD, 64 runs (164 atoms): 3,296 to 5,388 s each on 4 vCPUs (AMD EPYC).", "r²SCAN relaxation, 126 runs (164 atoms): 92 to 1,962 s each on 16 vCPUs (AMD EPYC, Intel Xeon).", "HSE06 single point, 4 runs (164 atoms): 405 to 858 s each on 16 vCPUs (AMD EPYC, Intel Xeon)."]}